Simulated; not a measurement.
{"formula": "La2Ir", "space_group": "Cmc2_1", "property": "electric field gradients and quadrupole couplings", "method": {"name": "r²SCAN", "program": "our DFT code", "known_error": "In our tests on 74 crystals, 83 quadrupole couplings of various elements lay typically 10% from the measured ones, and within 25% four times in five, though small ones can be far off."}, "notes": ["The gradients are for atoms at rest. Vzz is the tensor's principal value of largest size. A coupling is the size of eQVzz/h, for the isotope's tabulated quadrupole moment Q (Stone, IAEA, INDC(NDS)-0833, 2021). A site's number counts its element's sites in the structure's order. The gradients are calculated with harder PAW data than usual, which can change the gradients at elements other than Ir by about a tenth.", "Spin–orbit coupling is left out, which can move the gradients at and beside Ir. In our tests it moved some heavy elements' by next to nothing, and Bi's in Bi₂Se₃ by over half.", "The gradient at Ir is less sure than the known error says. In our repeats of gradients over 0.3 × 10²¹ V/m² that passed our other checks, our DFT code's and VASP's sizes differed by over a quarter at 17 of 48 sites of Ni and 12 of 44 of Ir, against 4% of all others."], "caution": "Some of these results are doubtful; see the notes after them.", "structure": {"cell": {"a": 3.992, "b": 12.586, "c": 7}, "sites": [["La", "4a", 0, 0.0011, 0], ["La", "4a", 0, 0.2754, 0.2628], ["Ir", "4a", 0, 0.3792, 0.7231]], "relaxed_in": "r²SCAN", "starting_structure": "a calculated one from the Alexandria database"}, "values": {"sites": {"La1": {"Vzz_1e21_V_per_m2": 16.4, "asymmetry": 0.32, "isotope": "139La", "quadrupole_coupling_size_MHz": 81.6, "highest_NQR_line_MHz": 17.3}, "La2": {"Vzz_1e21_V_per_m2": -7.18, "asymmetry": 0.5, "isotope": "139La", "quadrupole_coupling_size_MHz": 35.8, "highest_NQR_line_MHz": 7.46}}}, "ground_state": {"method": "r²SCAN", "program": "our DFT code", "energy_above_hull_meV_per_atom": 45, "magnetic_order": "none"}, "notes_on_the_results": {"notes": ["By Löwdin's projections, Ir's d orbitals hold 8.09 electrons, and dxy + dx²−y² − (dxz + dyz)/2 − dz² is −0.01, with z along the axis of Vzz. These counts move charge from anions to cations, so they compare only between sites with like neighbours, and to about 0.03 electron. A positive imbalance makes Vzz more positive, but uneven p orbitals, which aren't counted, often outweigh it.", "At La1 and La2, a coarser mesh of k-points may change the gradient by up to a quarter, or by 0.04 × 10²¹ V/m² where it is small.", "The remaining notes are on the crystal's structure and ground state.", "The crystal's relaxation began in space group Cm with 6 atoms in the primitive cell, and ended within 0.03 Å of the higher symmetry of space group Cmc2_1.", "The crystal lies 45 meV per atom above another structure of this formula, one from Alexandria in space group Pnma."]}, "run_times": {"this_property": ["Our DFT code, r²SCAN single point with electric field gradients, 2 runs (6 atoms, 800 eV cutoff): 2.1 min (2,304 k-points) and 3.1 min (1,080 k-points) on 16 vCPUs.", "Our DFT code, r²SCAN single point (6 atoms, 540 k-points): 66 s on 4 vCPUs (Intel Xeon).", "Together these used 88 vCPU-minutes."]}}